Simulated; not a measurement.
{"formula": "MgZn11Ga", "space_group": "C2/m", "property": "optical response and colour of a metal", "method": {"name": "r²SCAN", "program": "dft", "known_error": "In our tests on 21 metals, its reflectance near 633 nm missed the measured one by 4 percentage points in the median, but by 19 to 28 in copper, TiN and AuAl₂, and in an earlier test by 38 in VN."}, "notes": ["The spectrum is that of independent particles, without local fields or spin–orbit coupling. The free electrons' damping isn't calculated, but taken as 0.1 eV. The transitions between bands are smeared by 0.1 eV, and their lifetimes, which would smooth peaks and dips, are left out.", "A reflectance is a flat surface's at normal incidence, and the colour is that of its mirror reflection in daylight. They and ε are means over polarisations. The film is free-standing and has that mean ε, and the sunlight is AM1.5G. The sphere is far smaller than the wavelength, and a value for a range is a mean over photon energy.", "The lowest plasmon is taken as the first energy at which ε₁ rises through zero with an ε₂ under 2, or under 5 if that zero is sharp. The strongest peak of energy loss can lie far higher. Over 8 eV ε₁ often grazes zero, so the plasmon can be many eV wide, and another zero could have counted. Its energy hasn't been tested against measurement."], "values": {"unscreened_plasma_energy_of_free_electrons_eV": 6.64, "least_unscreened_plasma_energy_over_polarisations_eV": 6.21, "polarisation_of_plasmon_and_onset": "in the direction in which the crystal conducts best", "lowest_plasmon_eV": 12.23, "interband_onset_eV": null, "reflectance_percent": {"450 nm": 83, "550 nm": 83, "633 nm": 82, "650 nm": 82}, "permittivity_at_633_nm": {"ε1": -37, "ε2": 31}, "interband_ε2": {"0.5 eV": 181, "0.75 eV": 135, "1 eV": 91, "1.25 eV": 66, "1.5 eV": 56, "2 eV": 29, "3 eV": 10, "5 eV": 2.0}, "plasmonic_quality_−ε1/ε2_at_633_nm": 1.2, "colour_CIELAB": {"L*": 93, "a*": 0, "b*": 0, "C*": 0}, "sunlight_absorbed_by_an_opaque_piece_percent": 17, "daylight_through_a_10_nm_film_percent": 10, "width_of_hyperbolic_range_eV": 0.0, "absorption_of_a_small_sphere_in_water_um2_per_um3": {"400 to 700 nm": 5.4, "700 to 1350 nm": 1.5}, "mean_interband_ε2_from_800_to_2500_nm": 101}, "structure": {"cell": {"a": 5.189, "b": 12.301, "c": 6.704, "beta": 112.18}, "sites": [["Mg", "2a", 0, 0, 0], ["Zn", "2c", 0, 0, 0.5], ["Zn", "4e", 0.25, 0.25, 0], ["Zn", "8j", 0.1119, 0.3908, 0.2157], ["Zn", "8j", 0.1628, 0.1778, 0.3513], ["Ga", "2d", 0, 0.5, 0.5]], "relaxed_in": "r²SCAN", "starting_structure": "a calculated one from the Alexandria database"}, "ground_state": {"method": "r²SCAN", "program": "dft", "energy_above_hull_meV_per_atom": 61, "magnetic_order": "none"}, "notes_on_the_results": {"notes": ["The free electrons' plasma energy is 6.64 eV (7.4 at 4° from a, 6.2 along b and 6.2 nearly perpendicular to the ab plane). The plasmon is given for light polarised in the direction in which the crystal conducts best. With the transitions between bands, the lowest plasmon lies at 12.23 eV, where that polarisation's ε₁ rises through zero and ε₂, with the free electrons' part, is 0.65.", "For light polarised in the direction in which the crystal conducts best, the ε₂ of the transitions between bands is already over 1 at 0.3 eV, the lowest energy that is looked at, so no onset is given. A clear window, in which it stays under 1 just above the plasmon, is looked for only where the plasmon lies under 5 eV.", "At 633 nm, depending on the polarisation, the reflectance runs from 81 to 85%, a contrast of 4 points.", "The absorption of a small sphere of it in water has no strong, clear peak between 0.5 and 5 eV, but rises to 66 μm² per μm³ by 5 eV. The sphere's plasmon needs ε₁ near −3.5 and a small ε₂."]}, "run_times": {"this_property": ["r²SCAN single point with independent-particle optics (13 atoms, 375 k-points, 141 bands, k·p interpolation between the k-points): 71 s on 16 vCPUs (AMD EPYC)."]}}